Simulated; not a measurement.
{"defect": "interstitial F", "place": "2.0 Å from the electrode's outer plane at interface 2", "stack": "amorphous HfO₂ and amorphous SiO₂ between TiN(001) electrodes with 1.7 more O per nm²", "series": ["Interstitial F, in a stack of amorphous HfO₂ and amorphous SiO₂ between TiN(001) electrodes with 1.7 more O per nm², by its depth", "Interstitials at interface 2, in a stack of amorphous HfO₂ and amorphous SiO₂ between TiN(001) electrodes with 1.7 more O per nm², by the element"], "model": "The clean cell has 311 atoms and an area of 116 Å², with sides of 10.8 and 10.8 Å. It repeats the electrode and the oxide with no vacuum, so it's a shorted capacitor with two interfaces, whose outer planes of metal are 23.0 Å apart. The amorphous HfO₂ lies at interface 1 and reaches 12.2 Å from it, and the amorphous SiO₂ at interface 2. The electrode is 5 atomic planes of rock-salt TiN(001). It has r²SCAN's lattice. The oxide has 2 O atoms beyond its formula for each interface. So thin a glass lies partly in layers along the electrodes. The clean stack has fields of its own, which a charged defect feels: its bands fall towards the boundary between the oxides from both sides, by about 1.2 eV through the SiO₂. The learned potential PET-MAD melted the oxide and cooled it over 19 ps to its bulk's density, with springs that kept the electrode whole, the silica fully bonded and the layers from mixing. r²SCAN took the lowest of 3 such stacks, tried 56 local disturbances on it (none of the last round lowered it by over 0.06 eV), and relaxed its atoms and period. It is one model, and a real interface has many structures. A barrier comes from a straight line through the oxide's inner potentials, extended towards the metal, though in a glass they can bend. ", "method": "Plane-wave PAW DFT, with waves that fade out about a cutoff of 510 eV and end at 561, a shifted 2×2×1 k-mesh and 0.2 eV of Gaussian smearing, extrapolated to none. The meta-GGA r²SCAN relaxed all the atoms. The screened hybrid HSE06, the meta-GGA LAK and the GGA PBEsol are single points on its structures. Each functional's last run had a search for lower electronic states, and a free spin unless a note says otherwise. A hybrid gives the oxide the widest gap of these, and is the least suited to the metal. The learned potential PET-MAD tried it in 14 voids of this region, and relaxed 32 more starts around the best. r²SCAN relaxed 4 of the resulting forms. Before r²SCAN's lowest form was chosen, another learned potential relaxed 64 distortions of the best so far, which gave no new form to try. The lattice is the clean stack's. Every formation energy includes r²SCAN's step to a 4×4×1 mesh, which is −0.00 eV. The oxide's band edges are its bulk's in the same functional, lined up by the potential at its inner atoms. A glass's lie in the tails of its bands. The cell is neutral, so any charge on the defect comes from the electrodes, whose Fermi level sets it. Every value is for this cell's 8.6 × 10¹³ defects per cm², with no correction to a lone defect. Inside the oxide that density favours smaller charges, lowers a positive defect's levels and raises a negative one's. No value has vibrations or temperature.", "known_errors": "Against 10 measured barriers for electrons, in stacks with stoichiometric interfaces, HSE06 was 1.34 eV off on average (42% of their size), mostly too low. That failed our check, as it did no better between like cases than predicting no change. Against 8 measured barriers for electrons, in stacks with oxidised interfaces, HSE06 was 0.80 eV off on average (25% of their size), mostly too low. That failed our check, as it did no better between like cases than predicting no change. A defect's shift of the barrier had the measured sign in 9 of 9 cases in HSE06, as a median over sites, though 7 of those medians were under 0.1 eV. No formation energy or size of a shift was checked. Where this model's barriers differ from a real gate's, a defect inside the oxide can take another charge there, and its energy differs by about its charge times that. In r²SCAN, doubling the cell's area (at one k-point) lowered the formation energies of charged defects inside the oxide by 0.07 to 0.21 eV in HfO₂ (four cases, averaging 3.5% of their mean size) and by 0.4 to 0.5 eV in SiO₂ (three, 23%). It moved two in amorphous Al₂O₃ by −0.1 and +0.7 eV, the second of which had rebuilt the small cell's glass, and two at an interface by up to 0.06 eV. A harder search, from other random starts, agreed within 0.02 eV in 22 of 23 sampled cases, and lowered one O vacancy in a glass by 1.4 eV (23%). Both used only PET-MAD. Further starts from another learned potential lowered 5 of 50 cases by over 0.1 eV, by a median of 0.4 eV (19%) and up to 4.8, and the method says whether this case had those. No search annealed, so a lower form can still be missed, above all in a glass.", "notes": ["In HSE06 the spins of far atoms differ from the clean stack's, which adds noise to that energy."], "conventions": "A formation energy exchanges atoms with F₂ molecules. Edges and peaks count from the Fermi level, and the near atoms' places from the defect, with z rising through the oxide from interface 1 to 2. The barrier runs from the Fermi level to the oxide's conduction edge. The bands' shift fades towards a far electrode because the two are shorted. The barrier's shift follows that of the bands back to the nearer interface, and a positive one raises the electrode's effective work function. A peak is one in the density of Kohn–Sham states on the oxide's atoms near the defect, between −5 and +2.8 eV, and isn't a charge transition level. An orbital of both spins that lay wholly on those atoms would count as two states.", "formation_energy_eV": {"HSE06": -4.05, "LAK": -4.41, "r²SCAN": -4.22, "PBEsol": -3.75}, "electron_barrier_of_the_clean_interface_eV": {"HSE06": 3.0, "LAK": 2.54, "r²SCAN": 2.8, "PBEsol": 2.53}, "shift_of_that_barrier_eV": {"HSE06": 0.13, "LAK": 0.12, "r²SCAN": 0.11, "PBEsol": 0.09}, "agreement_of_the_functionals": {"formation_energy": "the same sign in all, with a spread of 0.66 eV, or 16% of its mean size", "shift_of_the_barrier": "the same sign in all, with a spread of 0.04 eV, or 36% of its mean size"}, "relaxed_structure": {"r²SCAN": {"bonds_angstrom": {"F312": {"Ti21": 1.8}}, "largest_move_of_a_host_atom_angstrom": {"within 5 Å": 0.35, "beyond": 0.05}, "near_atoms_angstrom": {"F312": [0.0, 0.0, 0.0], "Ti21": [0.15, 0.05, 1.79], "N18": [-1.88, -0.34, 2.07], "N17": [0.6, -1.99, 2.03], "O278": [1.89, 2.24, 0.03], "N10": [-0.26, 2.15, 2.0], "O279": [2.65, -1.43, -0.06], "N9": [2.24, 0.47, 2.07], "O236": [-1.57, -2.72, -0.33], "O258": [-1.73, -1.22, -2.41], "O306": [2.72, 0.5, -1.93], "Si282": [-2.64, -1.76, -1.18], "O243": [-3.39, -0.79, -0.14], "Ti25": [-1.48, -2.44, 2.06], "Ti20": [2.64, -1.57, 1.75], "Ti22": [-2.31, 1.75, 2.12], "Ti14": [1.78, 2.53, 1.83]}}}, "other_minima_without_the_electronic_search": {"r²SCAN": [{"eV_higher": 0.05, "bonded_to": "one Ti"}]}, "electrons": {"HSE06": {"oxide_edges_nearest_the_defect_in_the_clean_stack_eV": {"valence": -4.47, "conduction": 3.0}, "those_edges_as_the_layer_of_defects_shifts_them_eV": {"valence": -4.39, "conduction": 3.08}, "peaks_that_it_adds_in_that_gap": "none found", "bader_electrons_gained_by_the_electrode": -0.56, "bader_charges": {"F312": -0.68, "Ti21": 2.15}, "their_changes_from_the_clean_stack": {"Ti21": 0.22}, "spin_on_the_near_atoms_muB": 0.06, "shift_of_the_oxide's_bands_eV_by_distance_from_that_interface": {"5 Å": 0.08, "9 Å": 0.05, "12 Å": 0.01, "15 Å": 0.01, "18 Å": 0.0}}, "LAK": {"oxide_edges_nearest_the_defect_in_the_clean_stack_eV": {"valence": -3.68, "conduction": 2.54}, "those_edges_as_the_layer_of_defects_shifts_them_eV": {"valence": -3.6, "conduction": 2.62}, "peaks_that_it_adds_in_that_gap": "none found", "bader_electrons_gained_by_the_electrode": -0.54, "bader_charges": {"F312": -0.67, "Ti21": 2.15}, "their_changes_from_the_clean_stack": {"Ti21": 0.21}, "spin_on_the_near_atoms_muB": 0.0, "shift_of_the_oxide's_bands_eV_by_distance_from_that_interface": {"5 Å": 0.07, "9 Å": 0.04, "12 Å": 0.01, "15 Å": 0.01, "18 Å": 0.0}}, "r²SCAN": {"oxide_edges_nearest_the_defect_in_the_clean_stack_eV": {"valence": -3.56, "conduction": 2.8}, "those_edges_as_the_layer_of_defects_shifts_them_eV": {"valence": -3.49, "conduction": 2.88}, "peaks_that_it_adds_in_that_gap": "none found", "bader_electrons_gained_by_the_electrode": -0.54, "bader_charges": {"F312": -0.66, "Ti21": 2.09}, "their_changes_from_the_clean_stack": {"Ti21": 0.21}, "spin_on_the_near_atoms_muB": 0.0, "shift_of_the_oxide's_bands_eV_by_distance_from_that_interface": {"5 Å": 0.07, "9 Å": 0.04, "12 Å": 0.01, "15 Å": 0.01, "18 Å": 0.0}}, "PBEsol": {"oxide_edges_nearest_the_defect_in_the_clean_stack_eV": {"valence": -3.1, "conduction": 2.53}, "those_edges_as_the_layer_of_defects_shifts_them_eV": {"valence": -3.05, "conduction": 2.58}, "peaks_that_it_adds_in_that_gap": "none found", "bader_electrons_gained_by_the_electrode": -0.5, "bader_charges": {"F312": -0.63, "Ti21": 1.98}, "their_changes_from_the_clean_stack": {"Ti21": 0.2}, "spin_on_the_near_atoms_muB": 0.0, "shift_of_the_oxide's_bands_eV_by_distance_from_that_interface": {"5 Å": 0.06, "9 Å": 0.03, "12 Å": 0.0, "15 Å": 0.0, "18 Å": 0.0}}}, "run_times": ["survey of an interstitial's places with the learned potential PET-MAD (312 atoms): 126 s on 16 vCPUs (Intel Xeon).", "search of the defect's forms with the learned potential PET-MAD (312 atoms): 388 s on 16 vCPUs (AMD EPYC).", "relaxation with r²SCAN, 5 runs (311 to 312 atoms): 142 to 1,291 s each on 16 vCPUs (AMD EPYC, AMD EPYC 9755, Intel Xeon, Intel Xeon 6975P-C).", "single point with r²SCAN, 4 runs (311 to 312 atoms): 472 to 2,435 s each on 32 vCPUs (AMD EPYC, AMD EPYC 9755).", "relaxations with a learned potential, and not DFT (312 atoms): 12 s on one shared H100.", "single point with HSE06, 2 runs (311 to 312 atoms): 339 to 709 s each on one H100.", "run in the DFT code that needed a larger machine (312 atoms): 2,503 s on 60 vCPUs (AMD EPYC).", "single point with LAK, 2 runs (311 to 312 atoms): 738 to 2,612 s each on 32 vCPUs (AMD EPYC, AMD EPYC 9755).", "single point with PBEsol, 2 runs (311 to 312 atoms): 500 to 2,139 s each on 32 vCPUs (AMD EPYC, AMD EPYC 9755)."]}